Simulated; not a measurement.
{"formula": "AgZn2AlTe4", "space_group": "I-42m", "property": "Seebeck coefficient against doping and temperature", "of": {"carriers": "holes"}, "method": {"name": "Boltzmann equation at a constant relaxation time, on HSE06's bands with spin–orbit coupling, as our own script fitted them to its levels and r²SCAN's", "program": "The DFT code and BoltzTraP2 26.3.1"}, "notes": ["BoltzTraP2 interpolated the bands from 116 k-points that symmetry leaves distinct, and misses further points near the edges by about 1 meV.", "Each mass is that of one parabolic band with as many holes and the same conductivity or Seebeck coefficient.", "The values without an axis are for grains of all orientations side by side.", "While one sign of carrier conducts, the coefficient depends on how the relaxation time changes with energy, and not on its length. The second set of values has scattering in proportion to the density of states, which in doped crystals missed measurements by more, nearly always falling short, and sometimes had the wrong sign.", "The highest power factor is sought among the dopings of 10¹⁷ to 10²¹ per cm³ that give the coefficient the carriers' own sign, and leave the Fermi level within 0.5 eV of the gap.", "Doping only moves the Fermi level in the static crystal's bands, which is crude at 10²¹ per cm³. Phonon drag and polarons are left out, and whether the crystal can be so doped or so heated isn't calculated.", "The remaining notes are on the crystal's structure and ground state.", "r²SCAN+rVV10 puts Cu's and Ag's filled d levels too high, so such a compound's gap is typically 0.6 to 1.1 eV too narrow, and can close.", "With spin–orbit coupling a gap in r²SCAN+rVV10 is usually too narrow, so it needn't be nearer the real one than the gap without."], "caution": "Some of these results are doubtful; see the notes after them.", "values": {"net_doping_per_cm3": [1e+18, 1e+19, 1e+20, 1e+21], "seebeck_coefficient_microvolt_per_K": {"300 K": [447, 261, 108, 33], "600 K": [560, 364, 184, 65], "900 K": [625, 427, 238, 94]}, "seebeck_coefficient_with_scattering_by_density_of_states_microvolt_per_K": {"300 K": [341, 169, 63, 7], "600 K": [472, 280, 118, 16], "900 K": [540, 344, 163, 29]}, "seebeck_coefficient_by_axis_microvolt_per_K": {"a": {"300 K": [458, 268, 108, 33], "600 K": [563, 366, 184, 65], "900 K": [625, 428, 238, 93]}, "c": {"300 K": [429, 247, 108, 33], "600 K": [556, 361, 184, 66], "900 K": [624, 427, 239, 95]}}, "conductivity_over_relaxation_time_1e18_per_ohm_m_s": {"300 K": [0.054, 0.53, 5.1, 39], "600 K": [0.05, 0.49, 4.8, 37], "900 K": [0.046, 0.45, 4.4, 35]}, "conductivity_over_relaxation_time_by_axis_1e18_per_ohm_m_s": {"a": {"300 K": [0.051, 0.51, 5.1, 38], "600 K": [0.049, 0.49, 4.7, 37], "900 K": [0.045, 0.45, 4.4, 35]}, "c": {"300 K": [0.061, 0.57, 5.0, 40], "600 K": [0.051, 0.51, 4.8, 38], "900 K": [0.046, 0.46, 4.5, 36]}}, "fermi_level_below_the_valence_band_top_eV": {"300 K": [-0.06, 0.01, 0.11, 0.37], "600 K": [-0.19, -0.07, 0.08, 0.35], "900 K": [-0.35, -0.17, 0.03, 0.33]}, "conductivity_mass_in_electron_masses": {"300 K": [0.52, 0.53, 0.56, 0.73], "600 K": [0.57, 0.57, 0.59, 0.75], "900 K": [0.62, 0.62, 0.64, 0.8]}, "seebeck_mass_in_electron_masses": {"300 K": [0.7, 0.74, 0.85, 1.1], "600 K": [0.84, 0.85, 0.9, 1.1], "900 K": [0.92, 0.93, 0.96, 1.1]}, "highest_power_factor_over_relaxation_time_1e10_W_per_m_K2_s": {"300 K": 5.9, "600 K": 18, "900 K": 33}, "doping_at_that_power_factor_per_cm3": {"300 K": 8e+19, "600 K": 3e+20, "900 K": 5e+20}, "seebeck_coefficient_at_that_power_factor_microvolt_per_K": {"300 K": 118, "600 K": 115, "900 K": 129}, "gap_of_these_bands_eV": 1.85}, "structure": {"cell": {"a": 6.202, "c": 12.129}, "sites": [["Ag", "2a", 0, 0, 0], ["Zn", "4d", 0, 0.5, 0.25], ["Al", "2b", 0, 0, 0.5], ["Te", "8i", 0.2406, 0.2406, 0.3719]], "relaxed_in": "r²SCAN+rVV10", "starting_structure": "a calculated one, made by putting other elements into a structure from the Materials Project or the Crystallography Open Database and relaxing it with the learned potential PET-OMat"}, "ground_state": {"method": "r²SCAN+rVV10", "program": "dft", "energy_above_hull_meV_per_atom": 5, "magnetic_order": "none"}, "notes_on_the_results": {"notes": ["The bands are r²SCAN's, corrected by a fit to HSE06's own levels at 37 k-points. Near the edges the fit misses a point that is left out of it by about 3 meV, on average.", "The bands have a gap of 1.85 eV, against a gap of 1.43 eV in r²SCAN with spin–orbit coupling.", "Within 0.3 eV of their top, the valence bands have maxima at Γ (one valley) and at Γ (one valley, 0.05 eV lower)."], "on_the_method": {"known_error": "In our only tests with gaps over 1 eV in r²SCAN, on three oxides and TiCoSb, whose gaps reach 2.2 eV, it fell short of all 14 measured coefficients, typically by a third."}}, "run_times": {"this_property": ["r²SCAN single point, 2 runs (8 atoms): 8 s (36 k-points) and 14 s (200 k-points) on 4 vCPUs (Intel Xeon 6975P-C).", "r²SCAN single point with band energies, 2 runs (8 atoms, 36 k-points): 8 s (bands at 13 k-points) and 22 s (bands at 49 k-points) on 4 vCPUs.", "r²SCAN+SOC single point with band energies, 4 runs (8 atoms, 36 k-points): from 13 s (bands at 15 k-points) to 40 s (bands at 76 k-points) on 16 vCPUs (AMD EPYC), summing to 94 s.", "r²SCAN+SOC single point with band energies, 2 runs (8 atoms, 36 k-points): 21 s (bands at 2 k-points) and 23 s (bands at 5 k-points) on 4 vCPUs (AMD EPYC).", "Gaussian-process model of a hybrid's correction to the bands, 3 runs: 1 to 2 s each on 4 vCPUs (AMD EPYC), summing to 4 s.", "HSE06+SOC single point with band energies, 2 runs (8 atoms, 16 k-points, light settings): 3.1 min (bands at 14 k-points) and 3.8 min (bands at 18 k-points) on 16 vCPUs (AMD EPYC).", "BoltzTraP2, band interpolation and Boltzmann transport (8 atoms, 14 bands, 116 irreducible k-points): 10 s on 4 vCPUs (Intel Xeon).", "BoltzTraP2, band interpolation and search for valleys (8 atoms, 14 bands, 116 irreducible k-points): 8 s on 4 vCPUs (Intel Xeon).", "Together these used 2.4 vCPU-hours."]}}